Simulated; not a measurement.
{"formula": "Mg5TeSe4", "space_group": "I-4m2", "property": "surface energy and band edges", "of": {"face": "(1 0 1)", "terminations": ["Mg, with Se at 0.21 Å, Mg at 0.81 Å, Se at 1.02 Å and Mg at 1.63 Å beneath it as cut", "Se, with Mg at 0.20 Å, Se at 0.81 Å, Mg at 1.01 Å and Te at 1.67 Å beneath it as cut"]}, "method": {"name": "r²SCAN+rVV10 on a slab", "program": "dft"}, "notes": ["The cut breaks 6.2 Mg–Se (2.58 Å) and 1.5 Mg–Te (2.75 Å) bonds per nm², for the two new faces together.", "The slab's two sides differ, so its energy and stress are their means, and any pair of numbers is in the order of the terminations.", "The slab is bare and stoichiometric. A learned potential (PET-OMat) chose its cut.", "The values leave out spin–orbit coupling.", "The remaining notes are on the crystal's structure and ground state.", "The gap in r²SCAN+rVV10 is typically 20 to 30% too narrow, by our tests."], "caution": "Some of these results are doubtful; see the notes after them.", "structure": {"cell": {"a": 4.274, "c": 29.988}, "sites": [["Mg", "2a", 0, 0, 0], ["Mg", "4e", 0, 0, 0.1925], ["Mg", "4e", 0, 0, 0.4041], ["Te", "2c", 0, 0.5, 0.25], ["Se", "4f", 0, 0.5, 0.048], ["Se", "4f", 0, 0.5, 0.6441]], "relaxed_in": "r²SCAN+rVV10", "starting_structure": "a calculated one, made by putting other elements into a structure from the Materials Project or the Crystallography Open Database and relaxing it with the learned potential PET-OMat", "slab": {"atoms": 50, "thickness_A": 21.2, "surface_cell": {"a": 4.27, "b": 15.3, "gamma": 98.0}}}, "values": {"mean_surface_energy_J_per_m2": null, "ionisation_energy_eV": null, "electron_affinity_eV": null}, "ground_state": {"method": "r²SCAN+rVV10", "program": "dft", "energy_above_hull_meV_per_atom": 30, "magnetic_order": "none"}, "notes_on_the_results": {"notes": ["As cut, the slab has an electric field inside, from a polar cut or from charge that passes between its sides, and it wasn't relaxed. Another termination of this face needn't have one. Such a field tilts a slab's levels, and makes its energy depend on its thickness. So its figures are unreliable, and none is given as a value."], "on_the_method": {"known_error": "None applies, since it gives no value."}}, "run_times": {"this_property": ["The learned potential PET-OMat, first guess at the structure, which DFT may not use (10 atoms): 9 s on 4 vCPUs (AMD EPYC).", "The learned potential PET-OMat, screening and relaxations of candidate slabs, 4 runs (at most 128 atoms): from 38 s (1 face) to 7.7 min (14 faces) on 16 vCPUs (AMD EPYC), summing to 11 min.", "r²SCAN+rVV10 relaxation in a fixed cell, 2 runs (50 atoms, cell with vacuum, 4 steps): 1.7 min (4 k-points) and 2.1 min (3 k-points) on 4 vCPUs (Intel Xeon 6975P-C).", "r²SCAN+rVV10 single point, 4 runs: from 16 s (10 atoms, 48 k-points) to 81 s (50 atoms, 5 k-points, cell with vacuum) on 4 vCPUs, summing to 3.1 min.", "r²SCAN+rVV10 relaxation in a fixed cell, 6 runs (cell with vacuum): from 12 s (20 atoms, 9 k-points, 5 steps) to 78 s (80 atoms, 4 k-points, 5 steps) on 16 vCPUs (AMD EPYC), summing to 3.6 min.", "r²SCAN+rVV10 single point, 15 runs: from 13 s (20 atoms, 16 k-points, cell with vacuum) to 3.0 min (50 atoms, 52 k-points, cell with vacuum) on 16 vCPUs (AMD EPYC), summing to 14 min.", "r²SCAN+rVV10 single point, 5 runs: from 15 s (20 atoms, 4 k-points, cell with vacuum) to 40 s (20 atoms, 16 k-points, cell with vacuum) on 4 vCPUs (AMD EPYC), summing to 1.9 min.", "r²SCAN+rVV10 single point with band energies, 4 runs (cell with vacuum): from 46 s (40 atoms, 16 k-points, bands at 20 k-points) to 3.2 min (80 atoms, 5 k-points, bands at 15 k-points) on 16 vCPUs (AMD EPYC), summing to 6.8 min.", "r²SCAN+rVV10 single point with band energies, 2 runs (10 atoms, bands at 1 k-point): 7 s (25 k-points) and 10 s (49 k-points) on 4 vCPUs (AMD EPYC).", "HSE06 single point with band energies (10 atoms, 49 k-points, bands at 3 k-points): 36 s on 16 vCPUs (AMD EPYC).", "HSE06 single point, 4 runs (cell with vacuum): from 20 s (20 atoms, 4 k-points) to 2.4 min (50 atoms, 3 k-points) on 16 vCPUs (AMD EPYC), summing to 4.5 min.", "Together these used 11 vCPU-hours.", "These runs were for 6 cuts of its faces together."]}}